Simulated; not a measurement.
{"formula": "Ba2Sr3Ga2", "space_group": "C2/m", "property": "plasma frequency and Fermi velocity", "method": {"name": "r²SCAN", "program": "The DFT code and BoltzTraP2 26.3.1", "known_error": "In our tests on 28 metals, its plasma frequencies missed the measured ones by 13% in the median and were mostly too high, most of all in the magnets Fe and FeSn, at 1.7 and 2.6 times the measured."}, "notes": ["BoltzTraP2 interpolated the bands from 551 irreducible k-points. The sums over the Fermi surface are at 300 K, without spin–orbit coupling. The plasma frequency is Drude's, unscreened. All electrons are taken to have one mean free path λ, which isn't calculated. Correlations that make electrons heavier are left out.", "These are the figures of the magnetic order that is given, and can change much with that order."], "caution": "The crystal's structure or ground state is in some doubt; see the notes after the results.", "values": {"plasma_frequency_eV": 2.29, "rms_fermi_velocity_1e5_m_per_s": 3.64, "resistivity_times_mean_free_path_1e-16_ohm_m2": 38.8, "lowest_plasma_frequency_eV": 0.95, "highest_plasma_frequency_eV": 3.29, "resistivity_times_mean_free_path_along_best_axis_1e-16_ohm_m2": 20.6, "resistivity_times_mean_free_path_along_worst_axis_1e-16_ohm_m2": 156, "spin_polarisation_of_current_percent": -16}, "structure": {"cell": {"a": 14.972, "b": 4.295, "c": 10.389, "beta": 115.14}, "sites": [["Ba", "4i", 0.3359, 0, 0.1921], ["Sr", "2a", 0, 0, 0], ["Sr", "4i", 0.1248, 0, 0.4285], ["Ga", "4i", 0.3273, 0, 0.7772]], "relaxed_in": "r²SCAN", "starting_structure": "a calculated one from the Alexandria database"}, "ground_state": {"method": "r²SCAN", "program": "dft", "energy_above_hull_meV_per_atom": 55, "magnetic_order": "ferromagnetic", "kind_of_order_is_decided_in_this_method": false}, "notes_on_the_results": {"notes": ["The plasma frequency is 3.29 eV along b, 1.99 along a and 0.95 normal to the ab plane, with a root mean square of 2.29.", "The resistivity times λ is 20.6 × 10⁻¹⁶ Ω m² along b, 44.9 along a and 156 normal to the ab plane, with a harmonic mean of 38.8.", "The mean plasma frequency is 1.48 eV for the majority spin and 1.74 eV for the minority spin, which add in squares. In these sums the two spins have 0.11 and 0.54 states per eV and atom, with root-mean-square velocities of 5.76 and 3.04 × 10⁵ m/s. With one relaxation time, the current's spin polarisation is 16%, in favour of the minority spin.", "The remaining notes are on the crystal's structure and ground state.", "The magnetic order is undecided, since a rougher run with opposed spins, which are slight within the atomic spheres, ended near or below parallel spins and wasn't followed up. DFT often gives a metal weak moments that the real one lacks, so this one's may not be real."]}, "run_times": {"this_property": ["r²SCAN single point with band energies, 5 runs (7 atoms, 288 k-points, spin-polarised): from 35 s (bands at 85 k-points) to 55 s (bands at 551 k-points) on 16 vCPUs (AMD EPYC), summing to 3.7 min.", "BoltzTraP2, band interpolation and Boltzmann transport, 3 runs (7 atoms): from 3 s (12 bands, 85 irreducible k-points) to 4 s (13 bands, 551 irreducible k-points) on 4 vCPUs (AMD EPYC), summing to 11 s.", "Together these used 60 vCPU-minutes."]}}